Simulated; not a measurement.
{"formula": "Zr3TiRh2", "space_group": "P4/mmm", "property": "orbital make-up of the electronic states", "method": {"name": "r²SCAN, with Löwdin's projections of the states", "program": "our DFT code", "known_error": "In our tests on 61 crystals, our DFT code and VASP agreed within 0.05 eV on a centre and 1 point on a share nine times in ten, but another choice of orbitals often changes a share by 10 to 60% of itself, and typically moves a centre by 0.1 eV, or by 0.3 for an early metal's d and 0.7 for a metal's p."}, "notes": ["Our DFT code projects the states on free atoms' orbitals, made orthogonal by Löwdin's method, and our own script averages over energy, so counts and shares are approximate.", "A shell's centre is the mean energy of the middle 80% of its filled states, over all its element's atoms, and its marks are the means around their 10% and 90% points. Its count includes its share of the bonds, so a formally empty shell has one too.", "Energies are from the Fermi level, and states are counted down to −12 eV, or −17 for Zr 4d and Ti 3d. A shell may have gaps between its marks, so its centre is a mean and needn't be a level. Weight in a distant band can pull a mark far out, and the centre too.", "Densities of states are of both spins, and are converged to about 5%, except beside narrow peaks and in dips. Those at the Fermi level are averaged over about 0.1 eV, so beside a steep edge they take in its tail.", "The rest of the states lies in shells that aren't named, such as most elements' outer s, or in no orbital, as between the atoms. Most metals' empty p shells aren't projected on, so their neighbours' counts and shares take in part of that weight."], "caution": "The crystal's structure or ground state is in some doubt; see the notes after the results.", "values": {"filled_shells": {"Zr 4d": {"electrons_per_atom": 3.0, "centre_eV": -2.34, "lower_mark_eV": -4.4, "upper_mark_eV": -0.5}, "Ti 3d": {"electrons_per_atom": 2.9, "centre_eV": -1.14, "lower_mark_eV": -2.5, "upper_mark_eV": -0.5}, "Rh 4d": {"electrons_per_atom": 8.3, "centre_eV": -3.2, "lower_mark_eV": -4.4, "upper_mark_eV": -1.6}}, "states_at_the_fermi_level_per_eV_per_atom": 0.72, "mean_states_per_eV_per_atom_in_ranges_from_the_fermi_level": {"−1.5 to 0 eV": 0.87, "−0.3 to 0 eV": 0.52, "0 to 0.3 eV": 0.92, "0 to 1.5 eV": 1.17}, "shares_at_the_fermi_level_percent": {"Zr 4d": 51, "Rh 4d": 18, "Ti 3d": 17, "the rest": 14}, "states_at_the_fermi_level_per_eV_per_atom_of_its_element": {"Zr 4d": 0.74, "Ti 3d": 0.72, "Rh 4d": 0.39}}, "structure": {"cell": {"a": 3.339, "c": 9.964}, "sites": [["Zr", "1a", 0, 0, 0], ["Zr", "2g", 0, 0, 0.3208], ["Ti", "1d", 0.5, 0.5, 0.5], ["Rh", "2h", 0.5, 0.5, 0.1555]], "relaxed_in": "r²SCAN", "starting_structure": "a calculated one from the Alexandria database"}, "ground_state": {"method": "r²SCAN", "program": "our DFT code", "energy_above_hull_meV_per_atom": 65, "magnetic_order": "antiferromagnetic"}, "notes_on_the_results": {"notes": ["Within 1.5 eV of the Fermi level the density of states, per eV and atom and averaged over about 0.1 eV, is highest (1.45) at +1.10 eV. Within 1.5 eV of the Fermi level it is lowest (0.45) at −0.25 eV.", "The remaining notes are on the crystal's structure and ground state.", "Only some starts reach its moments, and DFT often gives such a metal moments that the real one lacks, so this one's may not be real."]}, "run_times": {"this_property": ["Our DFT code, r²SCAN single point with density of states (12 atoms, 256 k-points, 1,372-point k-mesh for the density of states, spin-polarised): 47 s on 16 vCPUs (Intel Xeon)."]}}